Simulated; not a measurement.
{"capacitor": "A film of tetragonal (P4₂/nmc) ZrO₂ (100), 8 cation planes thick, at the polar bulk's lattice, between O-ended IrO₂(100) electrodes", "model": "It's a periodic stack at 0 K, which starts as one domain with abrupt, coherent interfaces, though the search may move their outermost anions. One slab of the electrode joins the film's top to the next image's bottom, which shorts the capacitor. The cell's area is 80.0 Å², each plane has 6 of the film's cations, and the electrodes are strained onto it. Below, the bulk is a crystal that is held at the film's lattice in the plane, and relaxed across it. Unless a change is named, the film starts stoichiometric, with each face ending in half of a plane of O, one for each outermost cation. The face's indices are those of the fluorite's cube, and the fourfold axis lies in the plane, along the polar bulk's long axis. Polarisation is counted from the cubic fluorite's, with every O kept between its two planes of cations.", "method": "Plane-wave PAW DFT in VASP 6.6.1 at 520 eV, with 2 irreducible k-points, Gaussian smearing of 0.15 eV and no spin. For each face the learned potential PET-MAD proposed structures, from a basin-hopping search of the registry and the outermost atoms' places, at one orientation of the electrode. Where it found several low ones, they were ranked by three DFT steps each, in a film of 6 cation planes whose middle was held as in the bulk. The whole stack's atoms and its third cell vector were then relaxed in r²SCAN+rVV10, with PET-MAD proposing the steps. Every other method is a single point on that structure. A barrier is the distance from the Fermi level to the film's band edge, extrapolated to its outermost cations along the straight line of the electrostatic potential at its middle's atoms, whose slope is the field. In a polar (001) fluorite that line is fitted with a tail from each face, which falls to 31% a plane, so its field is the one that the middle would have without the faces' distortions. r²SCAN+rVV10's edges are those of a crystal that repeats the film's middle, on a Γ-centred mesh and without spin–orbit coupling. Each other method's edges are those, moved by its difference from r²SCAN+rVV10 in the bulk. r²SCAN+rVV10, PBEsol, LDA and RPBE, whose gaps are too small, are each self-consistent in the whole stack, as is TASK, whose gap is wider. The values with HSE06's edges keep r²SCAN+rVV10's potential and Fermi level in the stack. The polarisation is the Berry phase of the crystal that repeats the middle, and the displacement field adds the electrons' response to the film's field, by PBEsol's optical permittivity. A layer's offset is null where it lacks a fifth or more of the bulk's anions. A contact is a pair within 1.2 times the sum of its covalent radii, and isn't a bond where anions lie between two metals.", "known_errors": "These ideal interfaces miss our marks against measured ones, which are rough, oxidised and full of defects. Our 52 barriers with HSE06's edges are a mean of 0.6 eV (28%) off, counting three that we couldn't calculate as wholly wrong, and their changes between electrodes 0.47 eV (94%), with 71% of signs right. In GaN the Fermi level always came out too near the valence band, by up to 1.2 eV. In our own tests, HSE06 in the whole stack differed from its edges alone by a mean of 0.15 eV, and by up to 0.7 (25%). An electrode twice as thick moved two stacks' barriers by up to 0.07 eV (3%), and Quantum ESPRESSO matched VASP's PBEsol barriers to a mean of 0.01 eV (under 1%). These energies have no measured values to be checked against. Faces of nearly the same energy can have very different barriers, and the search can miss a lower one. Between HfO₂, Hf₀.₅Zr₀.₅O₂ and ZrO₂ on one electrode, beyond the usual shift between those films, 30% of the barriers differed by over 0.25 eV (14% of their mean), and the worst by 2.5 eV, which can reverse the change on switching. So such a difference may come from the face that was found, and not from the film or electrode.", "numerical_checks": "The relaxation took 6 DFT points, and left a largest force of 0.020 eV/Å. A single point with spin, repeated with a tighter tolerance as it hadn't settled, ended with moments of up to 0.24 µB, on Ir, and an energy 0.016 eV a cell lower. A finer k-mesh moves PBEsol's barriers by up to 0.002 eV (0.1% of its gap), and the voltage across the film from -0.004 to -0.004 V. Spin moves r²SCAN+rVV10's barriers by up to 0.001 eV (0.0% of its gap), and the voltage across the film from -0.002 to -0.002 V.", "doubts": ["Some of these results are doubtful; see the notes after them."], "the_film's_bulk": {"lattice": "held at the film's in the plane", "atoms_in_its_cell": 12, "that_cell's_r²SCAN+rVV10_edges_A": [5.269, 5.059, 5.077], "angles_deg": [90.0, 90.0, 90.0], "gaps_eV": {"r²SCAN+rVV10": 4.65, "PBEsol": 4.06, "LDA": 4.02, "RPBE": 4.16, "TASK": 5.35, "HSE06": 5.77}, "the_polar_phase's_r²SCAN+rVV10_polarisation_across_the_film_uC_per_cm2": 54.3, "its_PBEsol_optical_permittivity": 5.43}, "the_electrodes": {"crystal": "rutile IrO₂", "face": "O-ended IrO₂(100)", "r²SCAN+rVV10_bulk_a_b_c_A": [4.493, 4.493, 3.176], "principal_strains_to_fit_the_film_percent": [-2.5, -4.2], "atomic_planes": 15, "atoms_in_its_first_plane": {"O": 6}}, "against_the_polar_film": {"about": "Both capacitors have the same atoms and the polar bulk's lattice in the plane, and each has its own lowest interfaces.", "this_film": "It stays tetragonal.", "the_polar_film": "All of its layers became tetragonal. Its middle is no longer one crystal: its layers differ, or its cells side by side do, as in domains. So no barrier or polarisation is given.", "energy_over_the_polar_capacitor_meV_per_formula_unit": {"r²SCAN+rVV10": -1.0, "PBEsol": -1.0, "LDA": -3.0, "RPBE": 2.0, "the_methods_agree_in_sign": "too close to tell", "PBEsol_on_a_finer_k-mesh": -1.0, "r²SCAN+rVV10_with_spin": -1.0}, "the_same_for_the_bulk_crystals_in_that_plane_meV_per_formula_unit": {"r²SCAN+rVV10": 33.0, "PBEsol": 36.0, "LDA": 33.0, "RPBE": 43.0}}, "the_film": {"outcome": "It stays tetragonal.", "between_the_outermost_cation_planes_A": 17.71, "barriers_at_the_bottom_and_top_eV": {"HSE06's edges on r²SCAN+rVV10's line-up": {"for_electrons": [2.88, 2.88], "for_holes": [2.78, 2.78]}, "r²SCAN+rVV10": {"for_electrons": [2.46, 2.46], "for_holes": [2.08, 2.08]}, "PBEsol": {"for_electrons": [2.02, 2.01], "for_holes": [1.93, 1.94]}, "LDA": {"for_electrons": [1.98, 1.97], "for_holes": [1.94, 1.94]}, "RPBE": {"for_electrons": [2.1, 2.1], "for_holes": [1.94, 1.94]}, "TASK": {"for_electrons": [2.93, 2.93], "for_holes": [2.3, 2.31]}, "PBEsol_on_a_finer_k-mesh": {"for_electrons": [2.02, 2.01], "for_holes": [1.93, 1.93]}, "r²SCAN+rVV10_with_spin": {"for_electrons": [2.46, 2.46], "for_holes": [2.08, 2.08]}}, "upward_field_in_the_film_MV_per_cm": {"r²SCAN+rVV10": 0.0, "PBEsol": 0.0, "LDA": 0.0, "RPBE": 0.0, "TASK": 0.0}, "r²SCAN+rVV10_in_the_middle": {"upward_polarisation_of_its_structure_at_no_field_uC_per_cm2": 0.0, "upward_displacement_field_uC_per_cm2": 0.0, "strain_across_the_film_percent": 0.0}, "r²SCAN+rVV10_cation_planes_from_the_bottom": {"height_A": [0.0, 2.48, 5.05, 7.58, 10.12, 12.66, 15.23, 17.71], "cations'_offset_above_their_layer's_anions_A": [null, -0.02, 0.0, 0.0, 0.0, 0.0, 0.02, null], "that_offset_in_the_bulk_A": [0.0, 0.0, 0.0, 0.0, 0.0, 0.0, 0.0, 0.0], "states_at_the_Fermi_level_per_eV_and_cation": [0.033, 0.0022, 0.00018, 1.6e-05, 1.6e-05, 0.00018, 0.0022, 0.033], "cations'_mean_Bader_charge_e": [2.65, 2.68, 2.68, 2.68, 2.68, 2.68, 2.68, 2.65]}, "r²SCAN+rVV10_interfaces": {"bottom": {"outermost_cations_to_the_electrode's_first_plane_A": 1.67, "that_plane's_buckling_A": 0.31, "outermost_non-metals'_heights_beyond_those_cations_A": {"O": [0.97, 1.01, 1.05, 1.11, 1.11, 1.14]}, "contacts_from_the_film_to_the_electrode": [{"pair": "O–Ir", "per_nm2": 7.5, "shortest_and_mean_A": [1.96, 1.99]}, {"pair": "Zr–O", "per_nm2": 10.0, "shortest_and_mean_A": [2.06, 2.28]}, {"pair": "Zr–Ir", "per_nm2": 15.0, "shortest_and_mean_A": [2.76, 3.39]}], "the_film_is_reconstructed_here": "Its atoms under the outermost cations lie up to 0.5 Å from the bulk's sites.", "Bader_charge_of_the_electrode's_nearer_half_e_per_nm2": -1.28, "outermost_non-metals'_mean_Bader_charges_e": {"O": -1.13}, "search": "PET-MAD relaxed 192 structures, and DFT tried 4. In J/m² over the chosen one they had 0.00, 0.00, 0.00, 0.08 in r²SCAN+rVV10, roughly, and 0.00, 0.00, 0.00, 0.07 on PET-MAD."}, "top": {"outermost_cations_to_the_electrode's_first_plane_A": 1.67, "that_plane's_buckling_A": 0.31, "outermost_non-metals'_heights_beyond_those_cations_A": {"O": [0.97, 1.01, 1.05, 1.11, 1.11, 1.14]}, "contacts_from_the_film_to_the_electrode": [{"pair": "O–Ir", "per_nm2": 7.5, "shortest_and_mean_A": [1.96, 1.99]}, {"pair": "Zr–O", "per_nm2": 10.0, "shortest_and_mean_A": [2.06, 2.29]}, {"pair": "Zr–Ir", "per_nm2": 15.0, "shortest_and_mean_A": [2.76, 3.39]}], "the_film_is_reconstructed_here": "Its atoms under the outermost cations lie up to 0.5 Å from the bulk's sites.", "Bader_charge_of_the_electrode's_nearer_half_e_per_nm2": -1.28, "outermost_non-metals'_mean_Bader_charges_e": {"O": -1.13}, "search": "PET-MAD relaxed 192 structures, and DFT tried 4. In J/m² over the chosen one they had 0.01, 0.01, 0.00, 0.00 in r²SCAN+rVV10, roughly, and -0.00, -0.00, 0.00, 0.00 on PET-MAD."}}, "r²SCAN+rVV10_structure": {"formula": "O156Zr48Ir30", "cell_A": [[5.269, 0.0, 0.0], [0.0, 15.177, 0.0], [-1.772, 4.321, 32.368]], "only_these_atoms_are_printed": "those from 0.7 Å inside the outermost cations' planes to 3.7 Å outside", "atoms_x_y_z_A": "O 2.14 14.82 -3.59; O 0.42 2.17 -3.56; O 3.81 12.28 -3.49; O 2.05 7.18 -3.45; O 3.91 4.69 -3.45; O 0.26 9.74 -3.41; Ir 0.54 0.38 -2.76; Ir 2.26 13.11 -2.63; Ir 4.15 2.92 -2.62; Ir 2.29 5.41 -2.59; Ir 0.43 7.94 -2.58; Ir 3.91 10.54 -2.55; O 4.21 1.12 -1.78; O 0.62 13.84 -1.77; O 0.64 6.14 -1.72; O 2.54 3.62 -1.69; O 2.27 11.34 -1.58; O 4.15 8.79 -1.47; O 3.35 13.95 -1.14; O 1.43 0.94 -1.11; O 0.01 3.49 -1.11; O 1.46 8.67 -1.05; O 3.34 6.05 -1.01; O 4.70 11.45 -0.97; Zr 4.99 15.14 -0.15; Zr 2.10 2.45 -0.05; Zr 5.03 5.17 -0.05; Zr 0.32 9.97 0.02; Zr 2.88 7.71 0.09; Zr 2.90 12.50 0.15; Zr 5.06 2.71 17.56; Zr 5.10 7.50 17.62; Zr 2.40 5.24 17.69; Zr 0.60 12.77 17.75; Zr 2.94 10.04 17.76; Zr 2.98 0.06 17.87; O 3.27 3.76 18.68; O 4.63 9.16 18.72; O 1.24 6.54 18.76; O 2.70 11.72 18.82; O 1.27 14.27 18.82; O 4.63 1.26 18.85; O 3.82 6.42 19.18; O 0.43 3.86 19.29; O 0.17 11.59 19.40; O 2.06 9.07 19.42; O 2.08 1.37 19.48; O 3.76 14.09 19.49; Ir 4.06 4.66 20.26; Ir 2.27 7.27 20.29; Ir 0.42 9.80 20.30; Ir 3.83 12.29 20.33; Ir 0.45 2.10 20.34; Ir 2.17 14.83 20.47; O 2.45 5.47 21.12; O 4.07 10.52 21.16; O 0.66 8.02 21.16; O 4.16 2.92 21.20; O 2.29 13.03 21.27; O 0.56 0.38 21.30"}}, "notes_on_the_results": {"doubts": ["In the capacitor that it's compared with, the film didn't keep its starting state throughout."]}, "run_times": ["r²SCAN+rVV10 relaxation of the film's bulk crystal in VASP, 2 runs (12 atoms): 286 to 608 s each on 32 vCPUs (AMD EPYC).", "r²SCAN+rVV10, PBEsol, LDA, RPBE, TASK band edges of the film's bulk crystal in VASP, 2 runs (12 atoms): 91 to 92 s each on 32 vCPUs (AMD EPYC).", "HSE06 band edges of the film's bulk crystal in VASP, 2 runs (12 atoms): 2,387 to 3,294 s each on 32 vCPUs (AMD EPYC).", "r²SCAN+rVV10 Berry phases and PBEsol optical permittivity of the film's bulk crystal in VASP (12 atoms): 736 s on 32 vCPUs (AMD EPYC).", "r²SCAN+rVV10 relaxation of an electrode's bulk crystal in VASP (6 atoms): 997 s on 16 vCPUs (AMD EPYC).", "search for an interface's structure with the learned potential PET-MAD, 4 runs (162 atoms): 762 to 1,426 s each on 32 vCPUs (AMD EPYC, Intel Xeon).", "first relaxation of a capacitor with the learned potential PET-MAD, 16 runs (198 to 234 atoms): 18 to 30 s each on 8 vCPUs (AMD EPYC, Intel Xeon).", "r²SCAN+rVV10 relaxation of a capacitor in VASP, with steps from PET-MAD, 18 runs (198 to 234 atoms): 1,821 to 8,331 s each on 32 vCPUs (AMD EPYC, Intel Xeon).", "r²SCAN+rVV10 single point of a capacitor in VASP, with Bader charges by critic2, 2 runs (234 atoms): 2,052 to 2,307 s each on 32 vCPUs (AMD EPYC).", "PBEsol, LDA, RPBE single points of a capacitor in VASP, 2 runs (234 atoms): 2,147 to 2,292 s each on 32 vCPUs (AMD EPYC, Intel Xeon).", "PBEsol single point of a capacitor in VASP, 2 runs (234 atoms): 2,229 to 3,218 s each on 32 vCPUs (AMD EPYC).", "r²SCAN+rVV10 single point of a capacitor with spin in VASP, 2 runs (234 atoms): 3,693 to 6,122 s each on 32 vCPUs (AMD EPYC).", "tighter r²SCAN+rVV10 single point of a capacitor with spin in VASP (234 atoms): 10,405 s on 32 vCPUs (Intel Xeon).", "TASK single point of a capacitor in VASP, 2 runs (234 atoms): 1,451 to 2,073 s each on 32 vCPUs (AMD EPYC).", "r²SCAN+rVV10 band edges and Berry phase of a crystal that repeats the film's middle in VASP, 2 runs (12 atoms): 60 to 84 s each on 32 vCPUs (AMD EPYC, Intel Xeon)."]}